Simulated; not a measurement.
{"formula": "CuNi2AsO6", "space_group": "P1", "property": "altermagnetism and spin splitting", "method": {"name": "r²SCAN+U (U = 3 eV on Cu and 2.4 eV on Ni)", "program": "dft", "known_error": "Its classing of a given order agreed with a second analysis for all 137 antiferromagnets in our tests, so it is as sure as the calculated order and structure."}, "notes": ["The remaining notes are on the crystal's structure and ground state.", "In our tests on ten oxides and oxychlorides of divalent Cu, the gap in r²SCAN with a U missed measured ones by 0.4 eV on average, and was from 1.0 too narrow to 0.4 too wide.", "r²SCAN+U can choose the wrong magnetic order, or give one to a crystal that really has none.", "Where Cu is beyond divalent, the gap and the moments can be false: r²SCAN with a U gave both to LaCuO₃, whose films are paramagnetic metals (Wang et al., arXiv:2504.07369, 2025)."], "values": {"is_altermagnet": false, "largest_spin_moment_within_a_sphere_μB": 1.64}, "structure": {"cell": {"a": 4.814, "b": 5.013, "c": 5.224, "alpha": 64.41, "beta": 89.5, "gamma": 60.81}, "sites": [["Cu", "1a", 0, 0, 0], ["Ni", "1a", 0.2015, 0.5906, 0.5996], ["Ni", "1a", 0.7191, 0.561, 0.1361], ["As", "1a", 0.5084, 0.9709, 0.5403], ["O", "1a", 0.1446, 0.0777, 0.3243], ["O", "1a", 0.3143, 0.0836, 0.8127], ["O", "1a", 0.4404, 0.4042, 0.3611], ["O", "1a", 0.5792, 0.5245, 0.7875], ["O", "1a", 0.7956, 0.7944, 0.3344], ["O", "1a", 0.9104, 0.778, 0.8061]], "relaxed_in": "r²SCAN+U (U = 3 eV on Cu and 2.4 eV on Ni)", "starting_structure": "a calculated one from the Alexandria database"}, "ground_state": {"method": "r²SCAN+U", "program": "dft", "energy_above_hull_meV_per_atom": 70, "magnetic_order": "antiferromagnetic"}, "notes_on_the_results": {"notes": ["In the calculated order, spins are parallel out to 2.74 Å, and opposed in all of the Cu–Ni2 pairs at 2.87 Å and in none at 2.93 Å. An element's sites are numbered as they come in the structure. The real crystal's pattern can be another.", "It isn't an altermagnet, since a translation takes one spin's atoms to the other's, which makes the two spins' bands the same at every k-point. None of the orders that were searched is one."]}}